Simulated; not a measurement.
{"formula": "CuRe2O8·4H2O", "space_group": "P-1", "property": "effective masses", "method": {"name": "r²SCAN+rVV10 without spin–orbit coupling or phonons, as the bare bands' conductivity masses, averaged over each edge's carriers at 300 K", "program": "The DFT code and BoltzTraP2 26.3.1"}, "notes": ["A carrier's mass is the harmonic mean over directions.", "The distance to the next band is the least at one k-point, among the states within 0.1 eV of the edge.", "A density-of-states mass is that of one band with both spins which would hold as many carriers.", "The moments are held in their order, which a real crystal may have lost at 300 K. Another order, even of nearly the same energy, can halve or double a heavy mass.", "Values are capped at 50 mₑ. A heavier mass is only rough, and the interpolation's noise can make it far too light.", "Coordinates of k are in the reciprocal axes of the conventional cell.", "The remaining notes are on the crystal's structure and ground state.", "Without a U, the gap in r²SCAN+rVV10 of a compound with moments on an open d shell can be several times too narrow.", "r²SCAN+rVV10 can choose the wrong magnetic order, or give one to a crystal that really has none."], "caution": "Some of these results are doubtful; see the notes after them.", "values": {"electron_mass_mₑ": "over 50", "electron_masses_by_direction_mₑ": {"at 6° from b": 30, "at 15° from [10−1]": "over 50", "at 18° from [111]": "over 50"}, "electron_density_of_states_mass_mₑ": 17, "effective_density_of_conduction_states_at_300_K_per_cm3": 1.8e+21, "conduction_bottom_at": "zone-boundary point k = (0, 0.5, −0.5)", "distance_to_the_next_conduction_band_of_its_spin_eV": 1.31, "distance_to_the_conduction_bottom_of_the_other_spin_eV": 1.36, "hole_mass_mₑ": 25, "hole_masses_by_direction_mₑ": {"at 17° from [111]": 12, "at 10° from [10−1]": 47, "at 16° from [1−11]": "over 50"}, "hole_density_of_states_mass_mₑ": 12, "effective_density_of_valence_states_at_300_K_per_cm3": 1e+21, "valence_top_at": "near k = (0.33, 0.29, −0.13)", "distance_to_the_next_valence_band_of_its_spin_eV": 0.85, "distance_to_the_valence_top_of_the_other_spin_eV": 0.58}, "structure": {"cell": {"a": 6.661, "b": 6.433, "c": 7.149, "alpha": 119.65, "beta": 93.61, "gamma": 105.82}, "sites": [["Cu", "1a", 0, 0, 0], ["Re", "2i", 0.44, 0.6258, 0.3003], ["O", "2i", 0.023, 0.9, 0.2155], ["O", "2i", 0.125, 0.7437, 0.8216], ["O", "2i", 0.2814, 0.2706, 0.615], ["O", "2i", 0.336, 0.3076, 0.2138], ["O", "2i", 0.3373, 0.7963, 0.5201], ["O", "2i", 0.3671, 0.6605, 0.0843], ["H", "2i", 0.1033, 0.1757, 0.7453], ["H", "2i", 0.1245, 0.0402, 0.3565], ["H", "2i", 0.2157, 0.7166, 0.9149], ["H", "2i", 0.2053, 0.7659, 0.7187]], "relaxed_in": "r²SCAN+rVV10", "starting_structure": "a calculated one from the Materials Project"}, "ground_state": {"method": "r²SCAN+rVV10", "program": "dft", "energy_above_hull_meV_per_atom": 0, "magnetic_order": "ferromagnetic", "kind_of_order_is_decided_in_this_method": false}, "notes_on_the_results": {"notes": ["Electrons, whose edge lies at the zone-boundary point k = (0, 0.5, −0.5): 30.0 mₑ at 6° from b, 240 at 15° from [10−1] and 510 at 18° from [111], with a harmonic mean of 76. Their density-of-states mass, that of one band with both spins which would hold as many carriers as all their valleys do, is 17.3 mₑ. At the edge's own wavevector, the next band of its spin lies 1.52 eV higher. Among the states within 0.1 eV of the edge, that vertical distance falls to about 1.31 eV. The other spin's edge lies about 1.36 eV higher.", "Holes, whose edge lies at a point near k = (0.33, 0.29, −0.13): 11.7 mₑ at 17° from [111], 47.4 at 10° from [10−1] and 77 at 16° from [1−11], with a harmonic mean of 25.1. Their density-of-states mass, that of one band with both spins which would hold as many carriers as all their valleys do, is 11.8 mₑ. At the edge's own wavevector, the next band of its spin lies 0.96 eV lower. Among the states within 0.1 eV of the edge, that vertical distance falls to about 0.85 eV. The other spin's edge lies about 0.58 eV lower.", "The gap of these bands, 1.79 eV, is well under HSE06's, 4.76, but HSE06 can overstate the gaps of such compounds, so either may be the nearer.", "The remaining notes are on the crystal's structure and ground state.", "The magnetic order is undecided, since the lowest states are too close to rank with confidence."], "on_the_method": {"known_error": "We have no test on magnets or on crystals of molecules or on bands as narrow as its electrons' and holes', whose masses depend strongly on the functional, and whose real carriers often hop as small polarons."}}, "run_times": {"this_property": ["r²SCAN+rVV10 single point with band energies, 5 runs (23 atoms, 180 k-points, spin-polarised): from 34 s (bands at 2 k-points) to 64 s (bands at 320 k-points) on 16 vCPUs (Intel Xeon), summing to 3.8 min.", "BoltzTraP2, band interpolation and Boltzmann transport (23 atoms, 2 bands, 192 irreducible k-points): 3 s on 4 vCPUs (AMD EPYC).", "Together these used 61 vCPU-minutes."]}}